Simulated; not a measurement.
{"formula": "Tl2Hg3Te4", "space_group": "C2/c", "property": "the gap in a hybrid made for molecules, with unscreened exchange at long range", "method": {"name": "a long-range corrected hybrid, starting from the crystal as relaxed in r²SCAN+rVV10", "program": "dft", "settings": {"hybrid": "LC-wPBE"}, "run_in": "LC-ωPBE", "as_run": ["The DFT code calculated the crystal as relaxed in r²SCAN+rVV10, with no atom moved, in LC-ωPBE, which has no exact exchange at short range and 100% at long range, on PBE."], "in_general": "CAM-B3LYP (Yanai et al., 2004) and LC-ωPBE (Vydrov and Scuseria, 2006) lack a crystal's screening. Spin–orbit coupling and zero-point motion are left out. Allowing for those, in our tests CAM-B3LYP's gaps were 1 to 3 eV too wide in semiconductors and main-group oxides, and LC-ωPBE's 4 to 5, reaching 5 and 7 with partly filled d shells. CAM-B3LYP was within about 1 eV in alkali halides and alkaline-earth fluorides. The DFT code gives the levels and the moments. Our own scripts find the band edges, taking levels between the k-mesh's points from a like hybrid of shorter range.", "caveats": ["Spin–orbit coupling, which is left out, may narrow this gap. In our tests on 202 insulators with thallium, pooled over methods from PBE and r²SCAN to hybrids and G₀W₀, it took 0.15 eV off the gap in the median, and up to 1.0."]}, "notes": ["The DFT code calculated the crystal as relaxed in r²SCAN+rVV10, with no atom moved, in LC-ωPBE, which has no exact exchange at short range and 100% at long range, on PBE."], "structure": {"cell": {"a": 12.718, "b": 7.432, "c": 13.809, "beta": 117.38}, "sites": [["Tl", "8f", 0.1561, 0.0887, 0.0424], ["Hg", "4e", 0, 0.1399, 0.25], ["Hg", "8f", 0.0571, 0.3749, 0.6521], ["Te", "8f", 0.1064, 0.3658, 0.4368], ["Te", "8f", 0.1872, 0.0964, 0.7698]], "relaxed_in": "r²SCAN+rVV10", "starting_structure": "a measured one from the Crystallography Open Database"}, "values": {"band_gap_by_LC-ωPBE_in_eV": 5.46}, "notes_on_the_results": {"notes": ["Band gap (LC-ωPBE): 5.46 eV, direct, at Γ. Spin–orbit coupling, which is left out, may narrow this gap. In our tests on 202 insulators with thallium, pooled over methods from PBE and r²SCAN to hybrids and G₀W₀, it took 0.15 eV off the gap in the median, and up to 1.0. r²SCAN+rVV10's own gap is 0.96 eV, and direct."]}, "run_times": {"this_calculation": ["LC-ωPBE single point (18 atoms, 30 k-points): 2.6 min on 32 vCPUs (AMD EPYC).", "The DFT code, double-range-separated hybrid single point with band energies (18 atoms, 30 k-points, bands at 8 k-points): 6.7 min on 32 vCPUs (AMD EPYC).", "Together these used 5.0 vCPU-hours."]}}